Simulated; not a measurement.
{"formula": "CaZr4(PO4)6", "space_group": "R-3", "property": "band gap", "method": {"name": "HSE06, without phonons or spin–orbit coupling, but for the values that name the coupling", "program": "dft"}, "notes": ["Coordinates of k are in the reciprocal axes of the conventional cell."], "structure": {"cell": {"a": 8.857, "c": 22.641}, "sites": [["Ca", "3a", 0, 0, 0], ["Zr", "6c", 0, 0, 0.1485], ["Zr", "6c", 0, 0, 0.3613], ["P", "18f", 0.0109, 0.293, 0.7469], ["O", "18f", 0.0086, 0.1964, 0.8036], ["O", "18f", 0.0131, 0.8302, 0.917], ["O", "18f", 0.0406, 0.2132, 0.4096], ["O", "18f", 0.042, 0.2088, 0.6932]], "relaxed_in": "r²SCAN", "starting_structure": "a calculated one from the Materials Project"}, "values": {"band_gap_eV": 6.2, "gap_type": "indirect, but nearly direct", "valence_top_at": "Γ", "conduction_bottom_at": "zone-boundary point k = (0, 0, 1.5)", "least_direct_gap_eV": 6.22, "least_direct_gap_at": "zone-boundary point k = (0, 0, 1.5)", "band_gap_with_spin_orbit_eV": 6.2}, "ground_state": {"method": "r²SCAN", "program": "dft", "energy_above_hull_meV_per_atom": 0, "band_gap_eV": 4.98, "magnetic_order": "none"}, "notes_on_the_results": {"notes": ["Spin–orbit coupling doesn't change the gap in r²SCAN on this structure, and so is taken not to change HSE06's."], "on_the_method": {"known_error": "In our tests on 19 crystals other than halides to which it gave over 6 eV, HSE06 missed the measured gap, mostly an edge of absorption, by 0.65 eV on average, and was usually too narrow."}}, "run_times": {"this_property": ["HSE06 single point with band energies (35 atoms, 16 k-points, bands at 1 k-point): 30 s on 16 vCPUs (AMD EPYC).", "r²SCAN+SOC single point with band energies (35 atoms, 25 k-points, with a search for the band edges over many further k-points): 31 s on 16 vCPUs (AMD EPYC).", "Together these used 16 vCPU-minutes.", "Of these, the runs added for a study of the band edges with spin–orbit coupling (methods run: r²SCAN+SOC) used 8.3 vCPU-minutes.", "A calculation may also rest on runs that weren't added for it."]}}